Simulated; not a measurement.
{"formula": "CuAsS", "space_group": "Pnma", "property": "Seebeck coefficient against doping and temperature", "of": {"carriers": "holes"}, "method": {"name": "Boltzmann equation at a constant relaxation time, on HSE06's bands with spin–orbit coupling, as our own script fitted them to its levels and r²SCAN's", "program": "The DFT code and BoltzTraP2 26.3.1", "known_error": "In our tests on five undoped semimetals at 300 K, it had the wrong sign in two, and missed the measured coefficients by 8 to 79 μV/K, while it gave another, Fe₂VAl, a false gap of about 1 eV. In our tests on 16 doped crystals with gaps under 1 eV in r²SCAN, it missed 66 measured coefficients by 20 μV/K in the median, and nine in ten by under 70."}, "notes": ["BoltzTraP2 interpolated the bands from 289 k-points that symmetry leaves distinct, and misses further points near the edges by about 3 meV.", "Each mass is that of one parabolic band with as many holes and the same conductivity or Seebeck coefficient. Those are of the holes alone, and count the undoped crystal's own among them.", "The values without an axis are for grains of all orientations side by side.", "While one sign of carrier conducts, the coefficient depends on how the relaxation time changes with energy, and not on its length. The second set of values has scattering in proportion to the density of states, which in doped crystals missed measurements by more, nearly always falling short, and sometimes had the wrong sign.", "Doping only moves the Fermi level in the static crystal's bands, which is crude at 10²¹ per cm³. Phonon drag and polarons are left out, and whether the crystal can be so doped or so heated isn't calculated.", "The remaining notes are on the crystal's structure and ground state.", "r²SCAN puts Cu's and Ag's filled d levels too high, so such a compound's gap is typically 0.6 to 1.1 eV too narrow, and can close."], "caution": "Some of these results are doubtful; see the notes after them.", "structure": {"cell": {"a": 11.339, "b": 3.77, "c": 5.41}, "sites": [["Cu", "4c", 0.1741, 0.25, 0.0671], ["As", "4c", 0.0134, 0.25, 0.3486], ["S", "4c", 0.3317, 0.25, 0.3272]], "relaxed_in": "r²SCAN", "starting_structure": "a measured one from the Crystallography Open Database"}, "values": {"net_doping_per_cm3": [1e+18, 1e+19, 1e+20, 1e+21], "seebeck_coefficient_microvolt_per_K": {"300 K": [404, 218, 92, 43], "600 K": [482, 341, 180, 80], "900 K": [-4, 346, 246, 110]}, "seebeck_coefficient_with_scattering_by_density_of_states_microvolt_per_K": {"300 K": [332, 149, 29, 24], "600 K": [406, 243, 83, 42], "900 K": [74, 266, 138, 57]}, "seebeck_coefficient_by_axis_microvolt_per_K": {"a": {"300 K": [432, 247, 126, 45], "600 K": [561, 400, 231, 82], "900 K": [311, 445, 287, 108]}, "b": {"300 K": [390, 202, 76, 41], "600 K": [434, 314, 156, 77], "900 K": [-183, 267, 222, 107]}, "c": {"300 K": [422, 236, 98, 43], "600 K": [521, 349, 178, 82], "900 K": [273, 397, 244, 115]}}, "conductivity_over_relaxation_time_1e18_per_ohm_m_s": {"300 K": [0.069, 0.67, 5.5, 45], "600 K": [0.061, 0.57, 5.1, 44], "900 K": [0.29, 0.57, 4.8, 43]}, "conductivity_over_relaxation_time_by_axis_1e18_per_ohm_m_s": {"a": {"300 K": [0.026, 0.27, 3.0, 49], "600 K": [0.033, 0.32, 3.5, 47], "900 K": [0.15, 0.4, 3.9, 44]}, "b": {"300 K": [0.13, 1.2, 7.9, 46], "600 K": [0.097, 0.87, 7.0, 46], "900 K": [0.55, 0.82, 6.1, 45]}, "c": {"300 K": [0.055, 0.55, 5.5, 38], "600 K": [0.054, 0.52, 4.9, 38], "900 K": [0.19, 0.51, 4.5, 38]}}, "undoped_seebeck_coefficient_microvolt_per_K": {"300 K": -206, "600 K": -124, "900 K": -99}, "undoped_seebeck_coefficient_with_scattering_by_density_of_states_microvolt_per_K": {"300 K": -70, "600 K": 35, "900 K": 2}, "undoped_seebeck_coefficient_by_axis_microvolt_per_K": {"a": {"300 K": -295, "600 K": 104, "900 K": 239}, "b": {"300 K": -274, "600 K": -272, "900 K": -264}, "c": {"300 K": 67, "600 K": 197, "900 K": 204}}, "undoped_conductivity_over_relaxation_time_1e18_per_ohm_m_s": {"300 K": 2.9e-05, "600 K": 0.023, "900 K": 0.3}, "undoped_conductivity_over_relaxation_time_by_axis_1e18_per_ohm_m_s": {"a": {"300 K": 1.2e-05, "600 K": 0.0097, "900 K": 0.13}, "b": {"300 K": 5.7e-05, "600 K": 0.045, "900 K": 0.58}, "c": {"300 K": 1.8e-05, "600 K": 0.014, "900 K": 0.17}}, "undoped_carriers_of_each_sign_per_cm3": {"300 K": 170000000000000.0, "600 K": 1.7e+17, "900 K": 2.5e+18}, "fermi_level_below_the_valence_band_top_eV": {"300 K": [-0.05, 0.01, 0.13, 0.36], "600 K": [-0.18, -0.06, 0.09, 0.35], "900 K": [-0.25, -0.15, 0.04, 0.34]}, "conductivity_mass_in_electron_masses": {"300 K": [0.41, 0.42, 0.51, 0.63], "600 K": [0.49, 0.5, 0.55, 0.64], "900 K": [0.55, 0.56, 0.58, 0.66]}, "seebeck_mass_in_electron_masses": {"300 K": [0.5, 0.52, 0.71, 1.4], "600 K": [0.69, 0.71, 0.87, 1.4], "900 K": [0.91, 0.92, 1.0, 1.3]}, "highest_power_factor_over_relaxation_time_1e10_W_per_m_K2_s": {"300 K": 9.3, "600 K": 29, "900 K": 52}, "doping_at_that_power_factor_per_cm3": {"300 K": 7e+20, "600 K": 7e+20, "900 K": 8e+20}, "seebeck_coefficient_at_that_power_factor_microvolt_per_K": {"300 K": 55, "600 K": 94, "900 K": 120}, "with_a_coefficient_of_at_least_100_microvolt_per_K": {"highest_power_factor_over_relaxation_time_1e10_W_per_m_K2_s": {"300 K": 4.5, "600 K": 29}, "doping_at_that_power_factor_per_cm3": {"300 K": 8e+19, "600 K": 6e+20}, "seebeck_coefficient_at_that_power_factor_microvolt_per_K": {"300 K": 100, "600 K": 101}}, "gap_of_these_bands_eV": 0.57}, "ground_state": {"method": "r²SCAN", "program": "dft", "energy_above_hull_meV_per_atom": 0, "magnetic_order": "none"}, "notes_on_the_results": {"notes": ["The bands are r²SCAN's, corrected by a fit to HSE06's own levels at 50 k-points. Near the edges the fit misses a point that is left out of it by about 10 meV, on average.", "The bands have a gap of 0.57 eV, against an overlap of 0.01 eV in r²SCAN with spin–orbit coupling. HSE06 was made self-consistent on a thin k-mesh, which can widen a narrow gap by about 0.05 eV.", "Within 0.3 eV of their top, the valence bands have maxima at Γ (one valley), at Γ (one valley, 0.10 eV lower) and at Γ (one valley, 0.24 eV lower).", "If the real crystal has a gap, even HSE06 may leave it too narrow or closed, since the structure was relaxed without one, which can move the bonds that set it.", "The undoped crystal's own electrons and holes change the coefficient by 10 μV/K or more up to 10¹⁸ per cm³ at 600 K and up to 10¹⁹ at 900 K, and the second set's often at heavier doping and lower temperature too. Those values, of which some even have their sign reversed, hang on the gap, and on giving electrons and holes the same relaxation time.", "The undoped values hang on the gap, and the coefficient above all on the assumption that electrons and holes have the same relaxation time. At 600 and 900 K the two sets disagree even in its sign, so the bands alone don't settle it. At 300 K they hold only for a perfect crystal, since a real one's defects can outnumber so few carriers. At 300 K the coefficient can be tens of μV/K off, since the sums count no state over 18 kT from the Fermi level.", "The highest power factor is sought among the dopings of 10¹⁷ to 10²¹ per cm³ that give the coefficient the carriers' own sign, and leave the Fermi level within 0.5 eV of the gap. At 300 and 600 K its coefficient is under 100 μV/K in size, so the carriers' own conduction of heat would leave a poor thermoelectric."]}, "run_times": {"this_property": ["r²SCAN+SOC single point with band energies, 9 runs (12 atoms, 216 k-points): from 71 s (bands at 4 k-points) to 3.9 min (bands at 42 k-points) on 16 vCPUs (AMD EPYC), summing to 20 min.", "Gaussian-process model of a hybrid's correction to the bands, 4 runs: 1 to 2 s each on 4 vCPUs (AMD EPYC), summing to 6 s.", "HSE06+SOC single point with band energies, 4 runs (12 atoms, 18 k-points, light settings): from 9.4 min (bands at 9 k-points) to 16 min (bands at 12 k-points) on 16 vCPUs (AMD EPYC), summing to 54 min.", "BoltzTraP2, band interpolation and Boltzmann transport (12 atoms, 8 bands, 289 irreducible k-points): 6 s on 4 vCPUs (AMD EPYC).", "BoltzTraP2, band interpolation and search for valleys (12 atoms, 8 bands, 289 irreducible k-points): 5 s on 4 vCPUs (AMD EPYC).", "Together these used 20 vCPU-hours."]}}